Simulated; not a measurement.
{"formula": "CsHg2VBr8", "space_group": "P-1", "property": "altermagnetism and spin splitting", "method": {"name": "r²SCAN+rVV10", "program": "dft", "known_error": "Its classing of a given order agreed with a second analysis for all 137 antiferromagnets in our tests, so it is as sure as the calculated order and structure."}, "notes": ["In the calculated order, spins are opposed in all of the V–V pairs at 6.65 Å and in none at 7.11 Å. The real crystal's pattern can be another.", "The values leave out spin–orbit coupling.", "The remaining notes are on the crystal's structure and ground state.", "Without a U, the gap in r²SCAN+rVV10 of a compound with moments on an open d shell can be several times too narrow.", "r²SCAN+rVV10 can choose the wrong magnetic order, or give one to a crystal that really has none."], "caution": "The crystal's structure or ground state is in some doubt; see the notes after the results.", "structure": {"cell": {"a": 6.653, "b": 7.109, "c": 8.698, "alpha": 75.39, "beta": 81.51, "gamma": 86.65}, "sites": [["Cs", "1a", 0, 0, 0], ["Hg", "2i", 0.5039, 0.5326, 0.2278], ["V", "1g", 0, 0.5, 0.5], ["Br", "2i", 0.072, 0.5355, 0.773], ["Br", "2i", 0.1896, 0.8016, 0.3675], ["Br", "2i", 0.3271, 0.2872, 0.4767], ["Br", "2i", 0.5272, 0.7726, 0.9511]], "relaxed_in": "r²SCAN+rVV10", "starting_structure": "a calculated one from the Alexandria database"}, "values": {"is_altermagnet": false, "largest_spin_moment_within_a_sphere_μB": 1.79}, "ground_state": {"method": "r²SCAN+rVV10", "program": "dft", "energy_above_hull_meV_per_atom": 45, "magnetic_order": "antiferromagnetic"}, "notes_on_the_results": {"notes": ["It isn't an altermagnet, since a translation takes one spin's atoms to the other's, which makes the two spins' bands the same at every k-point. None of the orders that were searched is one.", "The remaining notes are on the crystal's structure and ground state.", "The crystal's relaxation moved far from the starting structure.", "The crystal's strongest bonds, judged by their lengths, formed layers before its relaxation, and now form a three-dimensional network."]}}